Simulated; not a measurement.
{"formula": "Sr5ZrTi4O15", "space_group": "R-3m", "property": "electric field gradients and quadrupole couplings", "method": {"name": "r²SCAN", "program": "dft", "known_error": "In our tests on 74 crystals, 83 quadrupole couplings of various elements lay typically 10% from the measured ones, and within 25% four times in five, though small ones can be far off."}, "notes": ["The gradients are for atoms at rest. Vzz is the tensor's principal value of largest size. A coupling is the size of eQVzz/h, for the isotope's tabulated quadrupole moment Q (Stone, IAEA, INDC(NDS)-0833, 2021). A site's number counts its element's sites in the structure's order.", "The remaining notes are on the crystal's structure and ground state.", "The gap in r²SCAN is typically 20 to 30% too narrow, by our tests."], "caution": "The crystal's structure or ground state is in some doubt; see the notes after the results.", "structure": {"cell": {"a": 5.588, "c": 34.314}, "sites": [["Sr", "3a", 0, 0, 0], ["Sr", "6c", 0, 0, 0.2027], ["Sr", "6c", 0, 0, 0.3979], ["Zr", "3b", 0, 0, 0.5], ["Ti", "6c", 0, 0, 0.0983], ["Ti", "6c", 0, 0, 0.3004], ["O", "9e", 0.5, 0, 0], ["O", "18h", 0.1617, 0.8383, 0.1312], ["O", "18h", 0.1658, 0.8342, 0.7321]], "relaxed_in": "r²SCAN", "starting_structure": "a calculated one from the Materials Project"}, "values": {"sites": {"Sr1": {"Vzz_1e21_V_per_m2": -0.38, "asymmetry": 0.0, "isotope": "87Sr", "quadrupole_coupling_size_MHz": 2.82, "highest_NQR_line_MHz": 0.47}, "Sr2": {"Vzz_1e21_V_per_m2": 0.44, "asymmetry": 0.0, "isotope": "87Sr", "quadrupole_coupling_size_MHz": 3.21, "highest_NQR_line_MHz": 0.536}, "Sr3": {"Vzz_1e21_V_per_m2": 0.064, "asymmetry": 0.0, "isotope": "87Sr", "quadrupole_coupling_size_MHz": 0.475, "highest_NQR_line_MHz": 0.079}, "Zr": {"Vzz_1e21_V_per_m2": -2.48, "asymmetry": 0.0, "isotope": "91Zr", "quadrupole_coupling_size_MHz": 10.6, "highest_NQR_line_MHz": 3.17}, "Ti1": {"Vzz_1e21_V_per_m2": -0.095, "asymmetry": 0.0, "Vzz_axis": "along c", "isotope": "49Ti", "quadrupole_coupling_size_MHz": 0.568, "highest_NQR_line_MHz": 0.122}, "Ti2": {"Vzz_1e21_V_per_m2": 0.38, "asymmetry": 0.0, "Vzz_axis": "along c", "isotope": "49Ti", "quadrupole_coupling_size_MHz": 2.3, "highest_NQR_line_MHz": 0.492}, "O1": {"Vzz_1e21_V_per_m2": 1.72, "asymmetry": 0.07, "isotope": "17O", "quadrupole_coupling_size_MHz": 1.06, "highest_NQR_line_MHz": 0.319}, "O2": {"Vzz_1e21_V_per_m2": -0.44, "asymmetry": 0.14, "isotope": "17O", "quadrupole_coupling_size_MHz": 0.27, "highest_NQR_line_MHz": 0.081}, "O3": {"Vzz_1e21_V_per_m2": 1.45, "asymmetry": 0.09, "isotope": "17O", "quadrupole_coupling_size_MHz": 0.897, "highest_NQR_line_MHz": 0.269}}}, "ground_state": {"method": "r²SCAN", "program": "dft", "energy_above_hull_meV_per_atom": 15, "magnetic_order": "none"}, "notes_on_the_results": {"notes": ["The remaining notes are on the crystal's structure and ground state.", "Only estimates put some other structures of this formula higher, so one may still be lower. They rest partly on a stored DFT result in the DFT code's r²SCAN+rVV10, shifted by a fit to the scale of the DFT code's r²SCAN, and partly on a structure that a learned potential relaxed, and DFT didn't."]}, "run_times": {"this_property": ["r²SCAN single point with electric field gradients (25 atoms, 196 k-points): 9 s on 16 vCPUs (AMD EPYC)."]}}